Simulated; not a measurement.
{"formula": "Bi2Te3", "space_group": "R-3m", "property": "sound speeds, the Debye temperature, and rough estimates of the thermal conductivity", "method": {"name": "Christoffel's equation for sound, starting from the crystal as relaxed in PBE", "program": "dft", "run_in": "PBE", "by_quantity": ["Debye temperature, longitudinal speed of sound, transverse speed of sound: PBE, from the elastic constants"], "in_general": "The elastic constants, from strained cells in the ground state's own method, give the speeds and the Debye temperature. Cahill's model gives the conductivity of a glass, and Slack's formula a rough one for the crystal, with no scattering calculated and the anharmonicity guessed from Poisson's ratio. In our test on 51 measured crystals, with r²SCAN's elastic constants, Slack's was typically off by a factor of 2.6, either way. The ground state's own program gives the stresses. Our own scripts fit the elastic constants to them, and apply the published formulas.", "caveats": ["PBE has no long-range dispersion forces, so any speed that rests on contacts between neutral layers, chains or molecules is unsure."]}, "notes": ["PBE has no long-range dispersion forces, so any speed that rests on contacts between neutral layers, chains or molecules is unsure."], "values": {"longitudinal_sound_speed_of_a_polycrystal_in_km/s": 1.97, "shear_sound_speed_of_a_polycrystal_in_km/s": 1.21, "Debye_mean_of_the_sound_speeds_in_km/s": 1.2, "highest_sound_speed_in_any_direction_in_km/s": 2.76, "lowest_sound_speed_in_any_direction_in_km/s": 0.87, "acoustic_impedance_of_a_polycrystal_in_MRayl": 14.2, "Debye_temperature_from_the_elastic_constants_in_K": 108, "least_lattice_thermal_conductivity_at_300_K_by_Cahill's_model_in_W/(m_K)": 0.22, "lattice_thermal_conductivity_at_300_K_by_Slack's_formula_in_W/(m_K)": 1.5}, "structure": {"cell": {"a": 4.444, "c": 32.369}, "sites": [["Bi", "6c", 0, 0, 0.3969], ["Te", "3a", 0, 0, 0], ["Te", "6c", 0, 0, 0.2167]], "relaxed_in": "PBE", "starting_structure": "a measured one from the Crystallography Open Database"}, "notes_on_the_results": {"notes": ["Sound, from the elastic constants by the DFT code's PBE: in a polycrystal 1.97 km/s lengthwise and 1.21 in shear, from a bulk modulus of 14.1 GPa, a shear modulus of 10.5 GPa and a density of 7.20 g/cm³. Its acoustic impedance is 14.2 MRayl.", "The three waves' speeds in km/s are 2.74, 1.72 and 0.93 along a; 1.13, 1.01 and 1.01 along c. Over all directions they range from 0.87 to 2.76.", "Debye temperature: 108 K, from a mean speed of 1.20 km/s, which is over the single crystal's directions and weights the slowest waves most.", "Cahill's model gives 0.22 W/(m K) at 300 K for the conductivity that its lattice would have as a glass, which is roughly the least that it could have.", "Slack's formula gives 1.5 W/(m K) at 300 K, for 5 atoms in the primitive cell and a Grüneisen parameter of 1.30, which is only guessed from Poisson's ratio, 0.20. No scattering of phonons was calculated."]}, "run_times": {"this_calculation": ["PBE relaxation in a fixed cell for the elastic constants, 4 runs (5 atoms, 392 k-points): from 11 s (3 steps) to 38 s (4 steps) on 16 vCPUs (Intel Xeon), summing to 83 s.", "PBE relaxation in a fixed cell for the elastic constants (5 atoms, 392 k-points, 3 steps): 8 s on 4 vCPUs (AMD EPYC).", "PBE single point for the elastic constants (5 atoms, 392 k-points): 6 s on 4 vCPUs (Intel Xeon).", "Together these used 23 vCPU-minutes."]}}